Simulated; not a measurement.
{"formula": "HoPt", "space_group": "Pnma", "property": "orbital make-up of the electronic states", "method": {"name": "r²SCAN, with Löwdin's projections of the states", "program": "our DFT code", "known_error": "In our tests on 61 crystals, our DFT code and VASP agreed within 0.05 eV on a centre and 1 point on a share nine times in ten, but another choice of orbitals often changes a share by 10 to 60% of itself, and typically moves a centre by 0.1 eV, or by 0.3 for an early metal's d and 0.7 for a metal's p."}, "notes": ["Our DFT code projects the states on free atoms' orbitals, made orthogonal by Löwdin's method, and our own script averages over energy, so counts and shares are approximate.", "A shell's centre is the mean energy of the middle 80% of its filled states, over all its element's atoms, and its marks are the means around their 10% and 90% points. Its count includes its share of the bonds, so a formally empty shell has one too.", "Energies are from the Fermi level, and states are counted down to −12 eV, or −17 for Ho 5d. A shell may have gaps between its marks, so its centre is a mean and needn't be a level. Weight in a distant band can pull a mark far out, and the centre too.", "Densities of states are of both spins, and are converged to about 5%, except beside narrow peaks and in dips. Those at the Fermi level are averaged over about 0.1 eV, so beside a steep edge they take in its tail.", "The rest of the states lies in shells that aren't named, such as most elements' outer s, or in no orbital, as between the atoms. Most metals' empty p shells aren't projected on, so their neighbours' counts and shares take in part of that weight.", "The d shell of Ho is wide enough to take in part of the neighbours' states, so its weight in the filled states and at the Fermi level can be too high.", "These states are calculated without spin–orbit coupling, which would split Pt 5d.", "The remaining notes are on the crystal's structure and ground state.", "Ho is calculated as trivalent, with its 4f electrons held in the core, so their moment and levels are left out. Its PAW file is pslibrary's, regenerated with an added f projector that was set by agreement with VASP.", "The ground state's values with spin–orbit coupling are our DFT code's without it, plus the changes that VASP finds in r²SCAN, since our DFT code can't add it with our PAW files that hold 4f electrons in the core."], "caution": "The crystal's structure or ground state is in some doubt; see the notes after the results.", "structure": {"cell": {"a": 6.969, "b": 4.472, "c": 5.507}, "sites": [["Ho", "4c", 0.1829, 0.25, 0.1417], ["Pt", "4c", 0.0436, 0.25, 0.6562]], "relaxed_in": "r²SCAN", "starting_structure": "a calculated one from the Materials Project"}, "values": {"filled_shells": {"Ho 5d": {"electrons_per_atom": 2.0, "centre_eV": -2.88, "lower_mark_eV": -5.1, "upper_mark_eV": -0.3}, "Pt 5d": {"electrons_per_atom": 9.0, "centre_eV": -3.51, "lower_mark_eV": -4.7, "upper_mark_eV": -2.3}}, "states_at_the_fermi_level_per_eV_per_atom": 0.52, "mean_states_per_eV_per_atom_in_ranges_from_the_fermi_level": {"−1.5 to 0 eV": 0.33, "−0.3 to 0 eV": 0.48, "0 to 0.3 eV": 0.54, "0 to 1.5 eV": 0.65}, "shares_at_the_fermi_level_percent": {"Ho 5d": 62, "Pt 5d": 11, "the rest": 27}, "states_at_the_fermi_level_per_eV_per_atom_of_its_element": {"Ho 5d": 0.65, "Pt 5d": 0.11}}, "ground_state": {"method": "r²SCAN", "program": "our DFT code", "energy_above_hull_meV_per_atom": 0, "magnetic_order_without_4f_moments": "none"}, "notes_on_the_results": {"notes": ["Within 1.5 eV of the Fermi level the density of states, per eV and atom and averaged over about 0.1 eV, is highest (0.88) at +1.10 eV. It stays above half of that from −0.47 to +1.48 eV. Within 1.5 eV of the Fermi level it is lowest (0.024) at the lower end of that range.", "The remaining notes are on the crystal's structure and ground state.", "Only estimates put some other structures of this formula higher, so one may still be lower. They rest partly on a stored DFT result in VASP's r²SCAN, shifted by a fit to the scale of our DFT code's r²SCAN, and partly on a structure that a learned potential relaxed, and DFT didn't."]}, "run_times": {"this_property": ["Our DFT code, r²SCAN single point with density of states (8 atoms, 280 k-points, 1,800-point k-mesh for the density of states): 24 s on 16 vCPUs (AMD EPYC)."]}}